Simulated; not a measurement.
{"formula": "Ti3Nb2Zn3", "space_group": "Immm", "property": "orbital make-up of the electronic states", "method": {"name": "r²SCAN, with Löwdin's projections of the states", "program": "our DFT code", "known_error": "In our tests on 61 crystals, our DFT code and VASP agreed within 0.05 eV on a centre and 1 point on a share nine times in ten, but another choice of orbitals often changes a share by 10 to 60% of itself, and typically moves a centre by 0.1 eV, or by 0.3 for an early metal's d and 0.7 for a metal's p."}, "notes": ["Our DFT code projects the states on free atoms' orbitals, made orthogonal by Löwdin's method, and our own script averages over energy, so counts and shares are approximate.", "A shell's centre is the mean energy of the middle 80% of its filled states, over all its element's atoms, and its marks are the means around their 10% and 90% points. Its count includes its share of the bonds, so a formally empty shell has one too.", "In our tests against measurement (in arXiv:1505.05245 and arXiv:2007.11150), r²SCAN put the d states of Zn and Cd 1.6 to 3.2 eV too high.", "Energies are from the Fermi level, and states are counted down to −17 eV. A shell may have gaps between its marks, so its centre is a mean and needn't be a level. Weight in a distant band can pull a mark far out, and the centre too.", "Densities of states are of both spins, and are converged to about 5%, except beside narrow peaks and in dips. Those at the Fermi level are averaged over about 0.1 eV, so beside a steep edge they take in its tail.", "The rest of the states lies in shells that aren't named, such as most elements' outer s, or in no orbital, as between the atoms. Most metals' empty p shells aren't projected on, so their neighbours' counts and shares take in part of that weight.", "The remaining notes are on the crystal's structure and ground state.", "r²SCAN can give a metal moments that are too large, or that the real one lacks, and can choose the wrong order."], "caution": "The crystal's structure or ground state is in some doubt; see the notes after the results.", "structure": {"cell": {"a": 4.004, "b": 3.872, "c": 16.687}, "sites": [["Ti", "2a", 0, 0, 0], ["Ti", "4j", 0.5, 0, 0.1175], ["Nb", "4i", 0, 0, 0.2465], ["Zn", "2c", 0.5, 0.5, 0], ["Zn", "4j", 0.5, 0, 0.3761]], "relaxed_in": "r²SCAN", "starting_structure": "a calculated one from the Alexandria database"}, "values": {"filled_shells": {"Ti 3d": {"electrons_per_atom": 3.1, "centre_eV": -1.43, "lower_mark_eV": -4.0, "upper_mark_eV": -0.3}, "Nb 4d": {"electrons_per_atom": 4.5, "centre_eV": -1.86, "lower_mark_eV": -4.0, "upper_mark_eV": -0.5}, "Zn 3d": {"electrons_per_atom": 9.9, "centre_eV": -7.19, "lower_mark_eV": -7.4, "upper_mark_eV": -7.0}}, "states_at_the_fermi_level_per_eV_per_atom": 0.7, "mean_states_per_eV_per_atom_in_ranges_from_the_fermi_level": {"−1.5 to 0 eV": 0.93, "−0.3 to 0 eV": 0.72, "0 to 0.3 eV": 0.77, "0 to 1.5 eV": 0.81}, "shares_at_the_fermi_level_percent": {"Ti 3d": 55, "Nb 4d": 28, "Zn 3d": 1, "the rest": 15}, "states_at_the_fermi_level_per_eV_per_atom_of_its_element": {"Ti 3d": 1.03, "Nb 4d": 0.79, "Zn 3d": 0.019}}, "ground_state": {"method": "r²SCAN", "program": "our DFT code", "energy_above_hull_meV_per_atom": 60, "magnetic_order": "antiferromagnetic", "kind_of_order_is_decided_in_this_method": false}, "notes_on_the_results": {"notes": ["Within 1.5 eV of the Fermi level the density of states, per eV and atom and averaged over about 0.1 eV, is highest (1.26) at −1.45 eV. Within 1.5 eV of the Fermi level it is lowest (0.70) at the Fermi level.", "The remaining notes are on the crystal's structure and ground state.", "The magnetic order is undecided, since the lowest states are too close to rank with confidence."]}, "run_times": {"this_property": ["Our DFT code, r²SCAN single point with density of states (16 atoms, 405 k-points, 2,601-point k-mesh for the density of states, spin-polarised): 1.9 min on 16 vCPUs (AMD EPYC)."]}}